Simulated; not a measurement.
{"material": "amorphous Ga₀.₇Zr₀.₃O₁.₆₅ on Si", "family": "amorphous insulators on silicon, germanium and other cubic channels", "design": {"channel": "Si", "host": "Ga", "guest": "Zr", "share": 0.3, "nitrogen": 0}, "what": "one cell of amorphous Ga₀.₇Zr₀.₃O₁.₆₅", "formula": "Ga30Zr13O71", "method": "Quenched from the melt with the learned potential PET-MAD, which also gave the vibrations, and relaxed with its cell in r²SCAN (our DFT code). The gap with vibrations is from one snapshot, so its difference from the gap at rest is noisy. A gap is at Γ. It passes over one filled level for every 20 anions, and up to as many empty ones that are spread over fewer than ten atoms. The optical permittivity is from r²SCAN in VASP.", "check_against_measurements": {"summary": "This method failed its check, against internal photoemission from one group on 12 channels and photoemission from seven groups on silicon. Between channels, a change in the insulator's conduction edge over the channel's valence edge was 0.68 eV off (root mean square), where 0.5 was allowed and predicting no change gives 0.70. A change of insulator was 0.69 eV off for electrons, against 0.64, and 0.87 for holes, against 0.92. Without silica, both were about twice as far off as predicting no change. Against internal photoemission, the conduction edges of insulators other than silica lay 0.5 eV too low on silicon, on average, and 0.5 eV too high on germanium. Barriers for holes were 0.7 eV too high on average, and Al₂O₃'s and HfO₂'s on silicon 0.9 to 2.3 eV too high. Nine of the alloy channels weren't compared, SiGe among them. The channel's gap, which the barrier for electrons subtracts, is unchecked, as are the density, the permittivity and the bonds.", "properties": {}}, "caveats": ["By our own rule, a cell is partly crystallised if its cations' strongest Bragg peak is over half a perfect crystal's. Glassy ones have 0.15 to 0.4 of it, and some lie between.", "The hybrid's gaps of these glasses can miss those of real films by about 2 eV either way. Silica's is 9.9 eV against a measured 8.9 (Afanas'ev and Stesmans, 2000)."], "quench_ps": 13.8, "partly_crystallised": false, "density_g_cm3": 4.757, "optical_permittivity_zz": 3.465, "gap_ev": {"r2scan": 3.497, "hse06": 4.629, "dielectric_dependent_pbe0": 5.755, "dielectric_dependent_pbe0_with_vibrations": 5.545}, "cations": {"Ga": {"anions_around": 4.4, "median_bond_angstrom": 1.873}, "Zr": {"anions_around": 6.154, "median_bond_angstrom": 2.145}}, "largest_force_left_ev_angstrom": 0.047, "structure_from_learned_potential": {"lattice_angstrom": [[11.564, 0.0, 0.0], [0.0, 11.564, 0.0], [0.0, 0.0, 11.564]], "sites_fractional": [["O", 0.8575, 0.7083, 0.2853], ["O", 0.4227, 0.8604, 0.9063], ["O", 0.4148, 0.3637, 0.6071], ["Ga", 0.575, 0.3606, 0.6299], ["O", 0.8106, 0.0164, 0.2156], ["Zr", 0.7251, 0.218, 0.8281], ["Ga", 0.1556, 0.0221, 0.6813], ["O", 0.0757, 0.6615, 0.4344], ["Zr", 0.1711, 0.6377, 0.8391], ["Zr", 0.9534, 0.3703, 0.8776], ["O", 0.2972, 0.1501, 0.2582], ["O", 0.8883, 0.2765, 0.7345], ["O", 0.933, 0.9353, 1.0], ["O", 0.8163, 0.5052, 0.3783], ["O", 0.4836, 0.7855, 0.4418], ["Zr", 0.9185, 0.6432, 0.7224], ["Ga", 0.3916, 0.3355, 0.4486], ["Zr", 0.657, 0.5241, 0.9122], ["O", 0.0747, 0.1006, 0.3691], ["Ga", 0.5489, 0.8051, 0.8268], ["O", 0.7295, 0.1952, 0.0334], ["Ga", 0.2121, 0.3686, 0.939], ["Ga", 0.7892, 0.9237, 0.791], ["Ga", 0.9675, 0.2041, 0.6194], ["O", 0.6886, 0.8451, 0.8822], ["O", 0.1899, 0.9431, 0.5309], ["O", 0.994, 0.4222, 0.058], ["O", 0.5037, 0.5629, 0.5187], ["Ga", 0.39, 0.637, 0.4359], ["O", 0.1486, 0.5726, 0.2157], ["O", 0.1497, 0.0292, 0.8556], ["O", 0.5337, 0.4404, 0.9876], ["Ga", 0.4587, 0.9321, 0.043], ["O", 0.9399, 0.1897, 0.2006], ["O", 0.7695, 0.3833, 0.8842], ["O", 0.3104, 0.7138, 0.5641], ["Zr", 0.6397, 0.8396, 0.5153], ["O", 0.3776, 0.3921, 0.3037], ["Ga", 0.8372, 0.8669, 0.2799], ["O", 0.1897, 0.2644, 0.0594], ["O", 0.6862, 0.8868, 0.3538], ["Ga", 0.0674, 0.5606, 0.0783], ["O", 0.9795, 0.6837, 0.0406], ["O", 0.1604, 0.4589, 0.6228], ["O", 0.6012, 0.604, 0.2901], ["Zr", 0.8718, 0.0973, 0.0521], ["Ga", 0.4352, 0.1042, 0.3278], ["Ga", 0.1738, 0.6082, 0.5578], ["Ga", 0.6474, 0.5501, 0.4304], ["O", 0.5815, 0.4709, 0.7416], ["O", 0.0146, 0.9501, 0.7052], ["O", 0.326, 0.7064, 0.3027], ["Ga", 0.9165, 0.9197, 0.5799], ["O", 0.4993, 0.8559, 0.1767], ["Ga", 0.6437, 0.9514, 0.1976], ["Ga", 0.1625, 0.7058, 0.304], ["O", 0.1372, 0.8552, 0.2733], ["O", 0.6018, 0.9982, 0.0359], ["O", 0.6701, 0.4053, 0.509], ["O", 0.8934, 0.5254, 0.5929], ["O", 0.7565, 0.9162, 0.6349], ["O", 0.0095, 0.5436, 0.8407], ["O", 0.2514, 0.2653, 0.4873], ["O", 0.4389, 0.23, 0.0644], ["Ga", 0.278, 0.9356, 0.8785], ["Ga", 0.4134, 0.8372, 0.3032], ["O", 0.5551, 0.0896, 0.2261], ["O", 0.316, 0.5849, 0.7682], ["O", 0.7316, 0.6104, 0.0536], ["O", 0.7161, 0.6822, 0.5015], ["O", 0.7904, 0.6309, 0.8397], ["Zr", 0.2335, 0.3234, 0.6699], ["O", 0.9096, 0.8085, 0.8241], ["Ga", 0.1072, 0.9478, 0.3933], ["O", 0.5401, 0.6496, 0.8517], ["Zr", 0.8968, 0.6471, 0.4465], ["O", 0.4851, 0.2008, 0.4437], ["O", 0.5132, 0.785, 0.6691], ["Zr", 0.8833, 0.1208, 0.3711], ["O", 0.1237, 0.1783, 0.6495], ["O", 0.5627, 0.2046, 0.879], ["O", 0.5324, 0.9865, 0.5545], ["Zr", 0.4669, 0.6027, 0.6956], ["O", 0.1243, 0.3386, 0.2758], ["Ga", 0.5806, 0.1547, 0.0664], ["O", 0.3686, 0.967, 0.3838], ["O", 0.7402, 0.8176, 0.1394], ["Ga", 0.035, 0.9126, 0.8713], ["O", 0.3106, 0.9616, 0.7141], ["Ga", 0.6069, 0.1273, 0.5255], ["O", 0.17, 0.8064, 0.8916], ["O", 0.9138, 0.759, 0.582], ["O", 0.0982, 0.6763, 0.6868], ["O", 0.9259, 0.2805, 0.4783], ["O", 0.1146, 0.336, 0.8178], ["Ga", 0.464, 0.3175, 0.9278], ["Ga", 0.2334, 0.4573, 0.2964], ["Ga", 0.8327, 0.4031, 0.4998], ["Ga", 0.713, 0.6635, 0.2031], ["O", 0.9147, 0.0758, 0.5473], ["Ga", 0.0422, 0.2921, 0.137], ["O", 0.3328, 0.3296, 0.842], ["O", 0.2634, 0.5333, 0.4366], ["Zr", 0.833, 0.7495, 0.9838], ["O", 0.7249, 0.1306, 0.4229], ["O", 0.9635, 0.221, 0.9753], ["O", 0.9343, 0.9236, 0.4011], ["Zr", 0.3673, 0.8912, 0.561], ["Ga", 0.3016, 0.1578, 0.0987], ["O", 0.6425, 0.2168, 0.6573], ["O", 0.197, 0.5238, 0.9809], ["Ga", 0.1813, 0.2125, 0.357], ["O", 0.3207, 0.0128, 0.0311], ["O", 0.8062, 0.0683, 0.8496]]}, "structure_after_r2scan": {"lattice_angstrom": [[11.538, 0.067, -0.041], [0.067, 11.726, -0.131], [-0.041, -0.131, 11.389]], "sites_fractional": [["O", 0.8559, 0.7077, 0.2855], ["O", 0.4238, 0.8596, 0.9073], ["O", 0.415, 0.3641, 0.6054], ["Ga", 0.5757, 0.3629, 0.6268], ["O", 0.8104, 0.0154, 0.2154], ["Zr", 0.7254, 0.219, 0.8286], ["Ga", 0.1542, 0.0224, 0.6846], ["O", 0.077, 0.6611, 0.435], ["Zr", 0.1729, 0.6382, 0.8437], ["Zr", 0.9516, 0.3732, 0.8767], ["O", 0.2919, 0.1484, 0.2579], ["O", 0.8864, 0.2753, 0.7341], ["O", 0.9323, 0.9356, 0.0012], ["O", 0.816, 0.5031, 0.3746], ["O", 0.4841, 0.7852, 0.4413], ["Zr", 0.9202, 0.6436, 0.7217], ["Ga", 0.3897, 0.3322, 0.4452], ["Zr", 0.6567, 0.5256, 0.9108], ["O", 0.0744, 0.0984, 0.3698], ["Ga", 0.5528, 0.8074, 0.8288], ["O", 0.7271, 0.1948, 0.0391], ["Ga", 0.2115, 0.3694, 0.9394], ["Ga", 0.7939, 0.925, 0.7932], ["Ga", 0.9688, 0.2022, 0.6192], ["O", 0.6935, 0.8466, 0.8826], ["O", 0.1901, 0.9417, 0.5314], ["O", 0.9913, 0.4246, 0.0587], ["O", 0.5053, 0.5629, 0.5163], ["Ga", 0.3917, 0.6372, 0.4334], ["O", 0.1466, 0.5698, 0.2171], ["O", 0.1482, 0.0266, 0.8601], ["O", 0.5341, 0.4434, 0.9853], ["Ga", 0.4595, 0.9342, 0.045], ["O", 0.9399, 0.1883, 0.202], ["O", 0.7675, 0.3828, 0.8862], ["O", 0.3137, 0.7136, 0.5663], ["Zr", 0.641, 0.8379, 0.517], ["O", 0.3728, 0.3856, 0.299], ["Ga", 0.8387, 0.866, 0.2794], ["O", 0.1878, 0.266, 0.0576], ["O", 0.6884, 0.8874, 0.3553], ["Ga", 0.0646, 0.5603, 0.078], ["O", 0.9818, 0.6854, 0.0404], ["O", 0.1673, 0.4629, 0.6271], ["O", 0.5998, 0.6066, 0.2884], ["Zr", 0.8706, 0.0976, 0.0516], ["Ga", 0.4282, 0.0981, 0.329], ["Ga", 0.1776, 0.6086, 0.5595], ["Ga", 0.649, 0.5492, 0.4282], ["O", 0.5831, 0.4762, 0.7377], ["O", 0.0146, 0.9478, 0.7058], ["O", 0.3263, 0.7053, 0.2998], ["Ga", 0.9176, 0.9185, 0.5769], ["O", 0.5022, 0.8554, 0.1757], ["Ga", 0.645, 0.9527, 0.1992], ["Ga", 0.1629, 0.7045, 0.3037], ["O", 0.1348, 0.8502, 0.27], ["O", 0.602, 0.9989, 0.0352], ["O", 0.6721, 0.406, 0.5069], ["O", 0.8969, 0.5248, 0.5901], ["O", 0.7585, 0.9171, 0.6351], ["O", 0.0099, 0.5425, 0.8402], ["O", 0.2473, 0.2692, 0.4859], ["O", 0.4386, 0.2322, 0.0657], ["Ga", 0.2786, 0.9346, 0.8809], ["Ga", 0.4145, 0.8331, 0.3009], ["O", 0.5502, 0.0865, 0.2281], ["O", 0.3199, 0.5914, 0.7733], ["O", 0.7322, 0.6135, 0.0526], ["O", 0.7159, 0.6813, 0.5011], ["O", 0.7919, 0.6298, 0.8388], ["Zr", 0.2347, 0.324, 0.6692], ["O", 0.9114, 0.8063, 0.8241], ["Ga", 0.1095, 0.9479, 0.3901], ["O", 0.5439, 0.6544, 0.8523], ["Zr", 0.8983, 0.6441, 0.4443], ["O", 0.48, 0.1963, 0.4451], ["O", 0.5172, 0.7871, 0.6687], ["Zr", 0.882, 0.1191, 0.3706], ["O", 0.1258, 0.176, 0.6498], ["O", 0.5627, 0.2054, 0.8782], ["O", 0.5324, 0.9866, 0.5545], ["Zr", 0.468, 0.6079, 0.6946], ["O", 0.1183, 0.3391, 0.2758], ["Ga", 0.5792, 0.1536, 0.0691], ["O", 0.3648, 0.9629, 0.3818], ["O", 0.7407, 0.8182, 0.1389], ["Ga", 0.0366, 0.9095, 0.8738], ["O", 0.3119, 0.9622, 0.717], ["Ga", 0.6049, 0.1254, 0.5258], ["O", 0.1721, 0.8067, 0.8957], ["O", 0.9126, 0.7581, 0.5803], ["O", 0.0993, 0.6764, 0.6896], ["O", 0.9267, 0.2782, 0.477], ["O", 0.1126, 0.3357, 0.8168], ["Ga", 0.4652, 0.3187, 0.9296], ["Ga", 0.2298, 0.4542, 0.2963], ["Ga", 0.8344, 0.4024, 0.4966], ["Ga", 0.7112, 0.6668, 0.2037], ["O", 0.9134, 0.0747, 0.5488], ["Ga", 0.0357, 0.2916, 0.133], ["O", 0.3331, 0.3306, 0.8415], ["O", 0.2662, 0.5344, 0.4353], ["Zr", 0.8332, 0.7493, 0.9838], ["O", 0.7232, 0.131, 0.4228], ["O", 0.9588, 0.2249, 0.9775], ["O", 0.937, 0.9235, 0.3999], ["Zr", 0.3673, 0.8916, 0.5618], ["Ga", 0.301, 0.162, 0.0973], ["O", 0.6414, 0.2201, 0.6571], ["O", 0.1967, 0.5228, 0.9823], ["Ga", 0.174, 0.2133, 0.3553], ["O", 0.3226, 0.0163, 0.0317], ["O", 0.8059, 0.0695, 0.8527]]}, "run_times": ["r²SCAN and HSE06 on the channel's crystal in our DFT code (8 atoms): 26 s on 16 vCPUs (Intel Xeon).", "melt, quench and vibrations of the glass with PET-MAD, 6 runs (114 atoms): 2,698 to 2,878 s each on 4 vCPUs (AMD EPYC).", "r²SCAN relaxation of the glass in our DFT code, 6 runs (114 atoms): 90 to 799 s each on 16 vCPUs (AMD EPYC, Intel Xeon).", "levels of the glass in our DFT code, once with HSE06 and twice with dielectric-dependent PBE0, 6 runs (114 atoms): 331 to 737 s each on 16 vCPUs (AMD EPYC, Intel Xeon).", "melt and quench of the insulator on the channel with PET-MAD, 10 runs (226 atoms): 751 to 1,454 s each on 16 vCPUs (AMD EPYC, Intel Xeon).", "r²SCAN relaxation of the stack in our DFT code, 10 runs (226 atoms): 210 to 406 s each on 16 vCPUs (AMD EPYC, Intel Xeon)."]}